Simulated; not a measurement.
{"formula": "Ca2YScS4", "space_group": "P2/m", "property": "optical response and colour of a metal", "method": {"name": "r²SCAN", "program": "dft", "known_error": "In our tests on 21 metals, its reflectance near 633 nm missed the measured one by 4 percentage points in the median, but by 19 to 28 in copper, TiN and AuAl₂, and in an earlier test by 38 in VN."}, "notes": ["The spectrum is that of independent particles, without local fields or spin–orbit coupling. The free electrons' damping isn't calculated, but taken as 0.1 eV. The transitions between bands are smeared by 0.1 eV, and their lifetimes, which would smooth peaks and dips, are left out.", "A reflectance is a flat surface's at normal incidence, and the colour is that of its mirror reflection in daylight. They and ε are means over polarisations. The film is free-standing and has that mean ε, and the sunlight is AM1.5G. The sphere is far smaller than the wavelength, and a value for a range is a mean over photon energy. The dip is the lowest clear local minimum from 390 to 750 nm, and its place is only rough.", "The lowest plasmon is taken as the first energy at which ε₁ rises through zero with an ε₂ under 2, or under 5 if that zero is sharp. The strongest peak of energy loss can lie far higher."], "values": {"unscreened_plasma_energy_of_free_electrons_eV": 4.3, "least_unscreened_plasma_energy_over_polarisations_eV": 3.51, "polarisation_of_plasmon_and_onset": "in the direction in which the crystal conducts best", "lowest_plasmon_eV": 2.17, "interband_onset_eV": null, "width_of_clear_window_above_plasmon_eV": 1.54, "reflectance_percent": {"450 nm": 6, "550 nm": 12, "633 nm": 37, "650 nm": 42}, "permittivity_at_633_nm": {"ε1": -0.92, "ε2": 2.1}, "dip_in_reflectance": {"wavelength_nm": 480, "reflectance_percent": 5}, "interband_ε2": {"0.5 eV": 1.6, "0.75 eV": 0.9, "1 eV": 2.3, "1.25 eV": 6.8, "1.5 eV": 3.2, "2 eV": 1.8, "3 eV": 0.58, "5 eV": 4.1}, "plasmonic_quality_−ε1/ε2_at_633_nm": 0.45, "colour_CIELAB": {"L*": 47, "a*": 29, "b*": 30, "C*": 42}, "sunlight_absorbed_by_an_opaque_piece_percent": 53, "daylight_through_a_10_nm_film_percent": 85, "width_of_hyperbolic_range_eV": 0.0, "absorption_of_a_small_sphere_in_water_um2_per_um3": {"400 to 700 nm": 18, "700 to 1350 nm": 29}, "mean_interband_ε2_from_800_to_2500_nm": 3.1}, "structure": {"cell": {"a": 6.706, "b": 3.878, "c": 6.827, "beta": 109.13}, "sites": [["Ca", "1a", 0, 0, 0], ["Ca", "1e", 0.5, 0.5, 0], ["Y", "1f", 0, 0.5, 0.5], ["Sc", "1g", 0.5, 0, 0.5], ["S", "2m", 0.2543, 0, 0.7411], ["S", "2n", 0.2616, 0.5, 0.264]], "relaxed_in": "r²SCAN", "starting_structure": "a calculated one from the Alexandria database"}, "ground_state": {"method": "r²SCAN", "program": "dft", "energy_above_hull_meV_per_atom": 42, "magnetic_order": "none"}, "notes_on_the_results": {"notes": ["The free electrons' plasma energy is 4.30 eV (4.7 along a, 4.6 along b and 3.5 perpendicular to the ab plane). The plasmon is given for light polarised in the direction in which the crystal conducts best. With the transitions between bands, the lowest plasmon lies at 2.17 eV, where that polarisation's ε₁ rises through zero and ε₂, with the free electrons' part, is 1.1.", "Up to 8 eV, the mean ε₂ of the transitions between bands has a local peak of 7.5 at 1.2 eV. For light polarised in the direction in which the crystal conducts best, the ε₂ of the transitions between bands is already over 1 at 0.3 eV, the lowest energy that is looked at, so no onset is given. But it falls under 1 higher up. Counting only energies below 5 eV, it stays there longest from 2.09 eV, and that stretch ends at 3.71 eV. It stays under 1 from the plasmon up to 3.71 eV, which is a clear window of 1.54 eV.", "At 633 nm, depending on the polarisation, the reflectance runs from 33 to 40%, a contrast of 7 points.", "Between 0.5 and 5 eV, a small sphere of it in water absorbs with its most prominent peak at 1.66 eV, where its cross-section for each volume is 79 μm² per μm³ and ε is −3.3 + 1.6i for the polarisation that absorbs most. The sphere's plasmon needs ε₁ near −3.5 and a small ε₂.", "From 0.92 eV to 1.19 eV, ε₁ is negative for one polarisation and positive for another, and that is the widest of several such stretches. But to count as hyperbolic it has to be larger in size than ε₂ in both, and no such range is 0.05 eV wide. Within that stretch it comes nearest at 1.00 eV, where ε is −16 + 3.0i along b and 5.1 + 6.0i perpendicular to the ab plane."]}, "run_times": {"this_property": ["r²SCAN single point with independent-particle optics (8 atoms, 378 k-points, 103 bands, k·p interpolation between the k-points): 1.7 min on 4 vCPUs (AMD EPYC)."]}}